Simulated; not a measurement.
{"formula": "HfCuZn", "space_group": "Immm", "property": "Bader charges", "method": {"name": "r²SCAN, with Bader's analysis of the density", "program": "our DFT code", "known_error": "In our tests on over 100 crystals, our DFT code's and VASP's mean charges of an element differed by 0.01 e in the median, and by about 0.3 e at most, in perchlorates, where our DFT code's match a calculation with all the electrons."}, "notes": ["A Bader charge is not an oxidation state: in a salt it's usually smaller, and in an alloy it also counts how the atoms share the space.", "Our own script averages the atoms' charges, and gives any maximum of the density on a bond between two like atoms of a non-metal or metalloid to those atoms.", "Electrons between the atoms, as in an electride, count as an atom's unless the density has a maximum there.", "The values leave out spin–orbit coupling."], "values": {"mean_charges_e": {"Hf": 1.37, "Cu": -0.79, "Zn": -0.58}, "mean_basin_volumes_Å3": {"Hf": 14.8, "Cu": 16.1, "Zn": 16.0}}, "structure": {"cell": {"a": 4.275, "b": 5.901, "c": 7.439}, "sites": [["Hf", "4g", 0, 0.2533, 0], ["Cu", "4i", 0, 0, 0.3339], ["Zn", "4j", 0.5, 0, 0.168]], "relaxed_in": "r²SCAN", "starting_structure": "a calculated one from the Alexandria database"}, "ground_state": {"method": "r²SCAN", "program": "our DFT code", "energy_above_hull_meV_per_atom": 68, "magnetic_order": "none"}, "notes_on_the_results": {"notes": ["The remaining notes are on the crystal's structure and ground state.", "The crystal lies 68 meV per atom above another structure of this formula, one from Alexandria in space group P-62m."]}, "run_times": {"this_property": ["Our DFT code, r²SCAN single point with Bader charges (6 atoms, 1,008 k-points): 51 s on 4 vCPUs (Intel Xeon)."]}}